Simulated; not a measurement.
{"formula": "AmTe2O5Br", "space_group": "I4/mmm", "property": "relaxed structure and formation energy", "method": {"name": "r²SCAN+rVV10", "program": "dft", "known_error": "On compounds of Pa to Cm in our tests, with or without rVV10, it missed over 50 measured formation enthalpies by 0.07 to 0.08 eV per atom and 147 volumes by 2.2% on average."}, "notes": ["DFT took every step of the relaxation. No distortion of lower symmetry was looked for, except any that an order of spins or orbitals brings, so the crystal may be unstable against one.", "The values with spin–orbit coupling rest on a further run, with no atom moved and the spins started along c. All the others leave it out. With Pa to Cm we haven't tested the coupling's effect on the formation energy against measurement, and it can differ much between functionals and between programs.", "The hull is built from a list of measured and predicted phases of these elements, in the same method. Most of those were relaxed by a learned potential and then loosely by DFT, which in a few left the potential's cell as it was.", "In our tests the cohesive energies of Th to Cm missed by up to 1 eV per atom.", "The density takes Am's mass number as 243.", "A label such as Te1 counts that element's sites, in the structure's order.", "Our list of phases has no other structure of this formula, so none was compared.", "Nearly all the compounds of Am from which the hull is built are copies of like elements' compounds, so a missing competing phase is likelier than usual.", "A partly filled 5f shell has several states in r²SCAN, and a calculation can end in one that is up to 0.1 eV per atom above the lowest, with another gap and another ranking of the magnetic orders. In our tests against measurement, r²SCAN bound trivalent americium too weakly, by about 0.8 eV for each Am atom, and tetravalent by 0.4. So it can make americium divalent where it really isn't.", "The moments on americium are the spins alone, without the orbital moment. In trivalent americium, the usual kind, the orbital moment cancels the spin, so americium may really have no moment.", "Americium has no stable isotope, so this crystal is radioactive.", "Its two gaps alone don't show whether spin–orbit coupling has inverted the bands.", "With spin–orbit coupling a gap in r²SCAN+rVV10 is usually too narrow, unless the bands are inverted, so it needn't be nearer the real one than the gap without.", "r²SCAN+rVV10 can choose the wrong magnetic order, or give one to a crystal that really has none."], "structure": {"cell": {"a": 5.397, "c": 18.525}, "sites": [["Am", "4d", 0, 0.5, 0.25], ["Te", "4e", 0, 0, 0.1055], ["Te", "4e", 0, 0, 0.3727], ["Br", "4c", 0, 0.5, 0], ["O", "4e", 0, 0, 0.2695], ["O", "16m", 0.2329, 0.2329, 0.1574]], "relaxed_in": "r²SCAN+rVV10", "before_relaxation": {"source": "a guess, made by putting other elements into another crystal's structure, with its cell estimated from like compounds, by learned potentials and a fit to DFT's volumes", "space_group": "I4/mmm", "cell": {"a": 5.413, "c": 18.927}, "sites": [["Am", "4d", 0, 0.5, 0.25], ["Te", "4e", 0, 0, 0.1064], ["Te", "4e", 0, 0, 0.3715], ["Br", "4c", 0, 0.5, 0], ["O", "4e", 0, 0, 0.2693], ["O", "16m", 0.2335, 0.2335, 0.158]]}}, "values": {"formation_energy_eV_per_atom": -1.739, "energy_above_hull_meV_per_atom": 0, "cohesive_energy_eV_per_atom": 4.33, "band_gap_eV": 0.45, "gap_is_direct": false, "least_direct_gap_eV": 0.57, "density_g_per_cm3": 8.1, "volume_Å3_per_atom": 14.99, "magnetic_order": "antiferromagnetic", "kind_of_order_is_decided_in_this_method": true, "net_moment_μB_per_formula_unit": 0.0, "formation_energy_with_spin_orbit_eV_per_atom": -1.732, "band_gap_with_spin_orbit_eV": 0.29, "dimensions_of_bonding": 2, "is_polar": false, "nearest_neighbours_Å": {"Te–O": 1.91, "Am–O": 2.57, "Te–Br": 3.33}, "neighbours": {"Am": "12 O (8 at 2.57 and 4 at 2.72 Å) [distorted AmO₁₂ cuboctahedron]", "Te1": "4 O at 2.02 Å", "Te2": "5 O (1 at 1.91 and 4 at 2.11 Å)", "Br": "4 Te at 3.33 Å", "O1": "1 Te at 1.91 Å and 4 Am at 2.72 Å", "O2": "2 Te at 2.02 and 2.11 Å (136° apart) and 2 Am at 2.57 Å"}, "shortest_distances_of_other_pairs_Å": {"Am–Am": 3.82}, "lowest_mixture_of_other_formulas": [{"formula": "Am2Te4O11", "space_group": "C2/c", "share_of_atoms": 0.84, "formation_energy_eV_per_atom": -1.853, "structure_is_by_analogy": true}, {"formula": "TeBr4", "space_group": "C2/c", "share_of_atoms": 0.123, "formation_energy_eV_per_atom": -0.4, "structure_is_from": "the Materials Project"}, {"formula": "AmOBr", "space_group": "P4/nmm", "share_of_atoms": 0.037, "formation_energy_eV_per_atom": -2.804}], "energy_above_that_mixture_meV_per_atom": -30}, "notes_on_the_results": {"notes": ["Through its 12 O, Am shares faces with 4 Am and 4 Te, edges with 4 Te, and corners with 4 Am. Through its 4 O, Te1 shares edges with 4 Am, and corners with 4 Te (Te–O–Te 136°). Through its 5 O, Te2 shares faces with 4 Am, and corners with 4 Te (Te–O–Te 136°). That count leaves out Br.", "The strongest bonds, judged by their lengths, form layers and single Br atoms, and the shortest contact between those is Te–Br at 3.33 Å.", "The formation energy is relative to double hcp Am (antiferromagnetic in r²SCAN+rVV10, unlike the real metal), trigonal Te, solid Br₂ and O₂ molecules.", "The relaxed crystal is itself among the listed phases, one built by analogy with a form of NdTe₂BrO₅.", "The band gap is indirect, from the zone-boundary point k = (0.5, 0, 0.5) to the zone-boundary point k = (0.5, 0.5, 0). The least direct gap lies at the zone-boundary point k = (0.5, 0, 0.5). r²SCAN puts the filled 5f levels of americium too high and the empty ones too low, so the real gap may be much wider than r²SCAN's, as it was by 1.5 to 2 eV in our tests of three dioxides. Here k is in the reciprocal axes of the conventional cell."]}, "run_times": {"relaxation_and_ground_state": ["r²SCAN+rVV10 single point, 4 runs (18 atoms, spin-polarised): from 29 s (72 k-points, light settings) to 65 s (64 k-points, light settings) on 4 vCPUs, summing to 3.5 min.", "r²SCAN+rVV10 single point, 6 runs (spin-polarised): from 26 s (18 atoms, 200 k-points) to 58 s (36 atoms, 32 k-points, light settings) on 16 vCPUs, summing to 3.9 min.", "r²SCAN+rVV10 relaxation, 3 runs (18 atoms, spin-polarised): from 68 s (147 k-points, 2 steps) to 1.7 min (64 k-points, 10 steps) on 16 vCPUs (Intel Xeon), summing to 4.1 min.", "r²SCAN+rVV10 single point with band energies, 4 runs (18 atoms, spin-polarised): from 35 s (147 k-points, bands at 19 k-points) to 75 s (147 k-points, bands at 20 k-points) on 16 vCPUs, summing to 3.8 min.", "r²SCAN+rVV10+SOC single point with band energies, 2 runs (18 atoms, 75 k-points): 4.2 min (bands at 11 k-points) and 9.1 min (with a search for the band edges over many further k-points) on 16 vCPUs (Intel Xeon).", "Together these used 6.9 vCPU-hours."]}}